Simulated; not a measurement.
{"formula": "KCu3S2", "space_group": "C2/m", "property": "the gap in a hybrid made for molecules, with unscreened exchange at long range", "method": {"name": "a long-range corrected hybrid, starting from the crystal as relaxed in r²SCAN", "program": "dft", "settings": {"hybrid": "CAM-B3LYP"}, "run_in": "CAM-B3LYP", "as_run": ["The DFT code calculated the crystal as relaxed in r²SCAN, with no atom moved, in CAM-B3LYP, which has 19% exact exchange at short range and 65% at long range, with parameters fitted to molecules."], "in_general": "CAM-B3LYP (Yanai et al., 2004) and LC-ωPBE (Vydrov and Scuseria, 2006) lack a crystal's screening. Spin–orbit coupling and zero-point motion are left out. Allowing for those, in our tests CAM-B3LYP's gaps were 1 to 3 eV too wide in semiconductors and main-group oxides, and LC-ωPBE's 4 to 5, reaching 5 and 7 with partly filled d shells. CAM-B3LYP was within about 1 eV in alkali halides and alkaline-earth fluorides. The DFT code gives the levels and the moments. Our own scripts find the band edges, taking levels between the k-mesh's points from a like hybrid of shorter range."}, "notes": ["The DFT code calculated the crystal as relaxed in r²SCAN, with no atom moved, in CAM-B3LYP, which has 19% exact exchange at short range and 65% at long range, with parameters fitted to molecules."], "values": {"band_gap_by_CAM-B3LYP_in_eV": 4.29}, "structure": {"cell": {"a": 14.52, "b": 3.869, "c": 8.246, "beta": 113.04}, "sites": [["K", "4i", 0.1338, 0, 0.0434], ["Cu", "4i", 0.0649, 0, 0.4115], ["Cu", "4i", 0.31, 0, 0.5799], ["Cu", "4i", 0.4061, 0, 0.3614], ["S", "4i", 0.1935, 0, 0.691], ["S", "4i", 0.4774, 0, 0.7589]], "relaxed_in": "r²SCAN", "starting_structure": "a measured one from the Crystallography Open Database"}, "notes_on_the_results": {"notes": ["Band gap (CAM-B3LYP): 4.29 eV, indirect, from the zone-boundary point k = (1, 0, −0.5) to Γ. The least direct gap is 4.36 eV, at Γ. r²SCAN's own gap is 0.77 eV, and its least direct gap is 0.85 eV. Here k is in the reciprocal axes of the conventional cell."]}, "run_times": {"this_calculation": ["CAM-B3LYP single point (12 atoms, 80 k-points): 1.9 min on 16 vCPUs (AMD EPYC).", "The DFT code, double-range-separated hybrid single point with band energies (12 atoms, 80 k-points, bands at 3 k-points): 4.2 min on 16 vCPUs (Intel Xeon).", "Together these used 98 vCPU-minutes."]}}